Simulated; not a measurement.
{"formula": "PdPtCu2", "space_group": "P4/mmm", "property": "Bader charges", "method": {"name": "r²SCAN, with Bader's analysis of the density", "program": "our DFT code", "known_error": "In our tests on over 100 crystals, our DFT code's and VASP's mean charges of an element differed by 0.01 e in the median, and by about 0.3 e at most, in perchlorates, where our DFT code's match a calculation with all the electrons."}, "notes": ["A Bader charge is not an oxidation state: in a salt it's usually smaller, and in an alloy it also counts how the atoms share the space.", "Our own script averages the atoms' charges, and gives any maximum of the density on a bond between two like atoms of a non-metal or metalloid to those atoms.", "Electrons between the atoms, as in an electride, count as an atom's unless the density has a maximum there.", "The values leave out spin–orbit coupling."], "caution": "The crystal's structure or ground state is in some doubt; see the notes after the results.", "structure": {"cell": {"a": 3.914, "c": 3.486}, "sites": [["Pd", "1a", 0, 0, 0], ["Pt", "1c", 0.5, 0.5, 0], ["Cu", "2e", 0, 0.5, 0.5]], "relaxed_in": "r²SCAN", "starting_structure": "a calculated one from the Alexandria database"}, "values": {"mean_charges_e": {"Pd": -0.16, "Pt": -0.52, "Cu": 0.34}, "mean_basin_volumes_Å3": {"Pd": 15.0, "Pt": 17.5, "Cu": 10.5}}, "ground_state": {"method": "r²SCAN", "program": "our DFT code", "energy_above_hull_meV_per_atom": 19, "magnetic_order": "none"}, "notes_on_the_results": {"notes": ["The remaining notes are on the crystal's structure and ground state.", "Another structure of this formula, one from Alexandria in space group Cmmm, lies 9 meV per atom below the crystal."]}, "run_times": {"this_property": ["Our DFT code, r²SCAN single point with Bader charges (4 atoms, 3,744 k-points): 30 s on 4 vCPUs (Intel Xeon)."]}}